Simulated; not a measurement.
{"formula": "VCoSb", "space_group": "F-43m", "property": "magnetocrystalline anisotropy and orbital moments", "method": {"name": "r²SCAN with spin–orbit coupling, by second variation with a local stand-in for r²SCAN's exchange–correlation kernel in the spins' response", "program": "dft", "known_error": "We haven't tested its orbital moments against measurements."}, "notes": ["Orbital moments are means over a site's atoms, within atomic spheres, in second variation, and positive where parallel to the atom's spin.", "The finest k-mesh has 729 points, with 41 empty bands and a smearing of 0.1 eV.", "The remaining notes are on the crystal's structure and ground state.", "r²SCAN puts the magnetic metals Cr, Fe and Co too low in energy beside many of their compounds, so one that has been made can seem unstable, most of all where that element is among its competing phases.", "r²SCAN can give a metal moments that are too large, or that the real one lacks, and can choose the wrong order.", "r²SCAN's large moments on V made several metals' volumes over 5% too large in our tests."], "structure": {"cell": {"a": 5.812}, "sites": [["V", "4a", 0, 0, 0], ["Co", "4c", 0.25, 0.25, 0.25], ["Sb", "4b", 0.5, 0.5, 0.5]], "relaxed_in": "r²SCAN", "starting_structure": "a calculated one from the Materials Project"}, "values": {"anisotropy_constant_MJ_per_m3": null, "spin_magnetisation_T": 0.24, "orbital_moments_μB": {"spins along a": {"V": -0.02, "Co": 0.036}}}, "measured": ["Measured: saturation moment per atom 0.06 μB (C1_b half-Heusler).", "Measured: saturation moment per atom 0.06 μB (C1b, annealed at 850 C, weak itinerant ferromagnet, static magnetization)."], "ground_state": {"method": "r²SCAN", "program": "dft", "energy_above_hull_meV_per_atom": 53, "magnetic_order": "ferrimagnetic"}, "notes_on_the_results": {"notes": ["In the calculated order, spins are opposed in all of the Co–V pairs at 2.52 Å. The real crystal's pattern can be another.", "Spin–orbit coupling is added to the collinear state by second variation. In r²SCAN the spin moments within atomic spheres are V 1.56, Co −0.73, Sb −0.05 μB.", "The crystal and its order are cubic, so to second order in the coupling no direction is favoured. The fourth-order constant that is left isn't calculated. In a metal it is usually some hundredths of a MJ/m³, but can be much more where an atom has a large orbital moment."]}, "run_times": {"this_property": ["r²SCAN single point with force-theorem magnetic anisotropy (3 atoms, 9×9×9 k-mesh, spin-polarised): 18 s on 4 vCPUs (AMD EPYC)."]}}